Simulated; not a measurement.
{"formula": "SrHg2Sn2", "space_group": "C2/m", "property": "Seebeck coefficient against doping and temperature", "of": {"carriers": "holes"}, "method": {"name": "Boltzmann equation at a constant relaxation time, on HSE06's bands with spin–orbit coupling, as our own script fitted them to its levels and r²SCAN's", "program": "The DFT code and BoltzTraP2 26.3.1", "known_error": "In our tests on five undoped semimetals at 300 K, it had the wrong sign in two, and missed the measured coefficients by 8 to 79 μV/K, while it gave another, Fe₂VAl, a false gap of about 1 eV. In later tests with the DFT code on ScAs and WSi₂, whose bands overlap by over 1 eV, it had the right signs, and missed their small coefficients by up to 7 μV/K. Our only test on a doped crystal whose bands overlap by over 0.1 eV in r²SCAN was Cu₃SbSe₄, which is really a semiconductor, and there it missed measured coefficients by up to 370 μV/K."}, "notes": ["Each mass is that of one parabolic band with as many holes and the same conductivity or Seebeck coefficient. Those are of the holes alone, and count the undoped crystal's own among them.", "The values without an axis are for grains of all orientations side by side. In so low a symmetry the axes are the conductivity's principal ones, which are found anew at each doping and temperature.", "While one sign of carrier conducts, the coefficient depends on how the relaxation time changes with energy, and not on its length. The second set of values has scattering in proportion to the density of states, which in doped crystals missed measurements by more, nearly always falling short, and sometimes had the wrong sign. Among undoped semimetals it had the measured sign in CoSi, NbP, NbAs, TaAs and ScAs, but on r²SCAN's bands not in Fe₂VAl.", "Doping only moves the Fermi level in the static crystal's bands, which is crude at 10²¹ per cm³. Phonon drag and polarons are left out, and whether the crystal can be so doped or so heated isn't calculated."], "caution": "Some of these results are doubtful; see the notes after them.", "structure": {"cell": {"a": 12.843, "b": 4.949, "c": 10.102, "beta": 118.07}, "sites": [["Sr", "4i", 0.1753, 0, 0.2154], ["Hg", "4i", 0.1554, 0, 0.8563], ["Hg", "4i", 0.3909, 0, 0.5923], ["Sn", "4i", 0.1253, 0, 0.5565], ["Sn", "4i", 0.4381, 0, 0.0901]], "relaxed_in": "r²SCAN", "starting_structure": "a calculated one from the Materials Project"}, "values": {"seebeck_coefficient_microvolt_per_K": null}, "ground_state": {"method": "r²SCAN", "program": "dft", "energy_above_hull_meV_per_atom": 0, "magnetic_order": "none"}, "notes_on_the_results": {"notes": ["The fit to HSE06's levels misses by more than our check allows. So the figures are only a guide, and aren't counted as this crystal's values.", "The bands are r²SCAN's, corrected by a fit to HSE06's own levels at 65 k-points. Near the edges the fit misses a point that is left out of it by about 38 meV, on average.", "The bands have an overlap of 0.84 eV, against an overlap of 0.77 eV in r²SCAN with spin–orbit coupling. A narrow gap or an overlap can change much with the method, and these results with it. HSE06 was made self-consistent on a thin k-mesh, which can widen a narrow gap by about 0.05 eV.", "Within 0.3 eV of their top, the valence bands have maxima at a point near k = (0.85, 0.06, −0.74) (4 valleys), at the zone-boundary point k = (1, 0, 0) (one valley, 0.01 eV lower), at a point near k = (0.4, 0, −0.35) (2 valleys, 0.09 eV lower) and at the zone-boundary point k = (1, 0, 0) (one valley, 0.15 eV lower). Here k is in the reciprocal axes of the conventional cell. Valleys with a barrier of under 15 meV between them count as one.", "BoltzTraP2 interpolated the bands from 832 k-points that symmetry leaves distinct, and misses further points in and around the overlap by about 10 meV.", "If the real crystal has a gap, even HSE06 may leave it too narrow or closed, since the structure was relaxed without one, which can move the bonds that set it.", "The undoped crystal's own electrons and holes change the coefficient by 10 μV/K or more up to 10²¹ per cm³ at 300 K, up to 10²¹ at 600 K and up to 10²¹ at 900 K, and the second set's often at heavier doping and lower temperature too. Those values, of which some even have their sign reversed, hang on the overlap, and on giving electrons and holes the same relaxation time.", "The undoped values hang on the overlap, and the coefficient above all on the assumption that electrons and holes have the same relaxation time. At 600 and 900 K the two sets disagree even in its sign, so the bands alone don't settle it.", "No doping that was calculated gives the coefficient the carriers' own sign, so they have no power factor.", "The remaining notes are on the crystal's structure and ground state.", "Learned potentials relaxed some other structures of this formula and put them higher, and DFT didn't calculate them, so one may still be lower."]}, "run_times": {"this_property": ["r²SCAN+SOC single point with band energies, 14 runs (10 atoms, 200 k-points): from 27 s (bands at 11 k-points) to 74 s (bands at 43 k-points) on 16 vCPUs, summing to 12 min.", "Gaussian-process model of a hybrid's correction to the bands, 5 runs: 2 s each on 4 vCPUs (Intel Xeon), summing to 10 s.", "HSE06+SOC single point with band energies, 8 runs (10 atoms, 24 k-points, light settings): from 55 s (bands at 9 k-points) to 1.7 min (bands at 6 k-points) on 32 vCPUs, summing to 10 min.", "BoltzTraP2, band interpolation and Boltzmann transport (10 atoms, 11 bands, 832 irreducible k-points): 25 s on 4 vCPUs (Intel Xeon).", "BoltzTraP2, band interpolation and search for valleys (10 atoms, 11 bands, 832 irreducible k-points): 21 s on 4 vCPUs (Intel Xeon).", "Together these used 8.6 vCPU-hours."]}}